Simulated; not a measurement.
{"property": "capture of carriers at a defect's level", "host": "β-Si₃N₄", "formula": "Si3N4", "space_group": "P6_3/m", "defect": "Os on a site of Si", "symbol": "Os_Si", "level": "(-5/-6)", "series": ["Capture at the levels of Os_Si in β-Si₃N₄", "Capture at the (-5/-6) level of Os_Si in β-Si₃N₄, alone and with a neighbouring defect", "Capture at the (-5/-6) level of defects on a site of Si in β-Si₃N₄", "Capture at the (-5/-6) level of Os on a cation's site, in several hosts"], "method": "Every value is calculated by DFT, and not measured, in our plane-wave PAW DFT code. Each is under its method's name: the screened hybrid HSE06; DD-r²SCAN, which is r²SCAN with a share of 1/ε∞ = 0.248 of unscreened exact exchange; the middle-range hybrid HISS; or plain r²SCAN, whose gap is too narrow. The cell has 168 sites, on r²SCAN's lattice, with one mean-value k-point and smooth cutoffs centred on 480 eV (HSE06 and HISS) and 540 eV (DD-r²SCAN and r²SCAN). Each charge's start came from a search of many sites, shapes and spins in r²SCAN and HSE06. HSE06 relaxed those starts. To find two states that a downhill path joins, one charge's structure is then given the other charge and relaxed. Each method relaxed both states at those spins, and followed each along the line through the minima, with closed shells kept unpolarised. Lower electronic states were searched for at both minima's structures, and not at the other points. The points take a looser SCF tolerance than the default, which moved a test's energy by under 0.2 meV. Where the carrier leaves its orbital on the defect, the difference of the two curves is extended as a straight line. Levels have Kumagai and Oba's correction (Phys. Rev. B 89, 195205), and count from that method's own band edges. The ions beyond the cell are added, as a second vibration that a point charge displaces, to the relaxation energies, Huang–Rhys factors, light, barriers and cross-sections. Cross-sections follow Alkauskas, Yan and Van de Walle (Phys. Rev. B 90, 075202), on each method's anharmonic curves. All take HSE06's electron–phonon coupling with the bands within 26 meV of the edge, uncorrected for the cell's charge, and a point charge's Sommerfeld factor at HSE06's harmonic mean mass. That analysis is by our own code. There is no spin–orbit coupling, dispersion term, vibrational entropy or narrowing of the gap by vibrations.", "lab_check": {"result": "This kind missed most of the marks that were set before it was compared with measurements. Only its levels passed. The figures are HSE06's, mostly for Si, Ge and GaN, and no gate oxide or silicon nitride was checked.", "levels": "Passed in HSE06 and DD-r²SCAN, and missed in the other two. 55 of 57 were found, and missed by 0.13 eV on average (10% of the gap), and by up to 0.67. DD-r²SCAN's missed by 0.13, HISS's by 0.18 and r²SCAN's by 0.28. Differences within a host missed by 0.14 eV, which is 90% of their mean size, though those over 0.2 eV had the right sign in 93% of pairs. The only three in oxides (Ga₂O₃ and ZnO) were all about 0.4 eV too shallow (34 to 71% of their depth). HSE06's gaps of GaN and AlN are 8% too narrow, and the other hybrids' 5 to 16% too wide. Oxides' gaps may be further off.", "relaxation_energies": "Missed. 20 were too large by 0.17 eV on average (53% of the measured mean), as an offset and not a factor, and the other hybrids' were larger still. In GaN about 0.07 eV of that comes from how the measured ones are defined. Changes within a host were good to 28%, and those over 0.1 eV had the right sign in 96% of pairs. Ten phonon energies were 37% too low, largely as they leave out the ions beyond the cell.", "light": "Missed. All 16 energies were too low, by 0.45 eV on average (17%; DD-r²SCAN's missed by 12% and HISS's by 11%) and by up to 1.3 in ZnO, though changes over 0.2 eV within a host all had the right sign. Ten widths in GaN were within 11% on average, but their order was unreliable.", "cross_sections": "Missed badly. 30 of 44 got a value. The 16 that release under three times their relaxation energy were off by a median factor of 10, and by up to 10⁵. The other 14 were off by a median factor of about 6,000, and by up to 10¹⁰ or more, nearly all too low, as were all 7 at attractive centres.", "barriers": "Missed. The cross-sections' own had a value for only 11, which missed by 0.02 eV on average, or as much as their size. Of the 16 classical barriers on the curves, 8 were under 0.1 eV, and the rest were 0.12 to 2.3 eV. So a high barrier or a small cross-section here doesn't show that the real capture is slow."}, "known_error": "A random sample, of 69 levels of 25 defects, was repeated in HSE06 in a cell about twice as large, at one k-point. In gaps over 2 eV the levels moved by 0.3% of the gap on average, the relaxation energies by 1.5% of their mean and the barriers by 5% of theirs. In narrower gaps those were 1.3%, 7% and 27%, the last mostly in a few cases. Cross-sections typically moved under twofold, but at worst by over 10⁵ (in Ge). By the later, fuller set of those repeats, about one in nine distances between the minima, and one in seven Huang–Rhys factors, moved by 10% or more. Searching 26 crossings in all coordinates changed their barriers by about 20% of their mean, and lowered 5 by over 0.1 eV. In a small cell, VASP's HSE06 repeated 172 sums of the two relaxation energies to 0.3% of their mean in the wider gaps, and to 0.5% in the narrower. In one more it ended in another electronic state, and was 55% higher. A barrier that rests on an extended curve is rough. Searching 47 defects again, with three times the random moves, found a state that was over 0.1 eV lower at 5 of their 154 stable charges (3%), all in oxides.", "definitions": "Q is the mass-weighted distance along the straight line from the higher charge's minimum (x = 0) to the lower's (x = 1). A charge's relaxation energy is its energy at the other's structure above its own minimum. Its phonon energy is from the cell's curvature along Q about that minimum, and its Huang–Rhys factor counts the phonons in its relaxation. A barrier on the curves is the least classical energy at which the two states meet, with the carrier at its band's edge. Tunnelling or a crossing off the line can make a real activation energy far lower, and a repulsive centre's field adds to it. Marcus's is (released − λ)²/4λ, for the mean relaxation energy λ, where the two are within twofold. A capture is inverted if it releases more than the final charge's relaxation energy. Light's energies are vertical ones, between the level and that band's edge. They're given where they lie in the gap and both charges keep the carrier on the defect, and don't show that it glows. A width is at half height, for a Gaussian. It takes one vibration along the line for all those in the cell, and so is narrower than they would give wherever soft and stiff ones both take part. A cross-section is for direct capture by many phonons alone, into one final structure, and is the coefficient over √(3kT/m), with the density-of-states mass. It leaves out capture through excited or hydrogen-like states, other vibrations, Auger capture and light, so a real one can be far larger. The carrier is taken to be in its band, though many oxides trap holes by themselves. A host's atom between the sites, with an empty site beside it, has sometimes just swung aside by about 1 Å, with its bonds whole. A small v is a vacancy.", "notes_with_values_in_HSE06_unless_they_name_another_method": ["Some of these results are doubtful; see the notes after them."], "band_gap_eV": {"HSE06": 5.77, "DD-r²SCAN": 6.95, "HISS": 6.62, "r²SCAN": 4.99}, "level_above_valence_band_eV": {"HSE06": 5.41, "DD-r²SCAN": 6.04, "HISS": 6.07, "r²SCAN": 4.79}, "distance_between_the_minima_u½Å": {"HSE06": 1.31, "DD-r²SCAN": 1.21, "HISS": 1.17, "r²SCAN": 1.34}, "longest_move_of_an_atom_Å": {"HSE06": 0.11, "DD-r²SCAN": 0.09, "HISS": 0.08, "r²SCAN": 0.12}, "part_of_each_relaxation_energy_from_ions_beyond_the_cell_eV": 0.21, "states": [{"charge": -5, "net_spin_μB": 1, "structure_in_HSE06": "One Si lies between the sites, with 4 N at 1.71 to 1.78 Å. One N lies between the sites, with 2 Si at 1.71 to 1.73 Å and 1 Os at 2.03 Å. One Os lies about midway between a 4-fold site of Si and a 3-fold site of N, both empty, with 4 N at 2.03 to 2.23 Å and 2 Si at 2.30 to 2.31 Å. A 4-fold site of Si is empty, 1.22 Å from the Si, 2.93 Å from the N and 4.50 Å from the Os. Of the host's other atoms, these have drawn apart: Si–N from 1.73 to 2.55 Å.", "relaxation_energy_eV": {"HSE06": 0.64, "DD-r²SCAN": 0.67, "HISS": 0.68, "r²SCAN": 0.63}, "phonon_energy_meV": {"HSE06": 46, "DD-r²SCAN": 51, "HISS": 53, "r²SCAN": 44}, "Huang_Rhys_factor": {"HSE06": 11.0, "DD-r²SCAN": 11.0, "HISS": 10.0, "r²SCAN": 11.0}}, {"charge": -6, "net_spin_μB": 0, "structure_in_HSE06": "One Si lies between the sites, with 4 N at 1.67 to 1.79 Å. One N lies between the sites, with 2 Si at 1.67 to 1.68 Å and 1 Os at 2.10 Å. One Os lies about midway between a 4-fold site of Si and a 3-fold site of N, both empty, with 4 N at 2.10 to 2.25 Å and 2 Si at 2.25 Å. A 4-fold site of Si is empty, 1.17 Å from the Si, 2.84 Å from the N and 4.55 Å from the Os. Of the host's other atoms, these have drawn apart: Si–N from 1.73 to 2.72 Å.", "relaxation_energy_eV": {"HSE06": 0.65, "DD-r²SCAN": 0.66, "HISS": 0.67, "r²SCAN": 0.63}, "phonon_energy_meV": {"HSE06": 47, "DD-r²SCAN": 52, "HISS": 54, "r²SCAN": 46}, "Huang_Rhys_factor": {"HSE06": 11.0, "DD-r²SCAN": 10.0, "HISS": 10.0, "r²SCAN": 11.0}}], "electron_capture": {"reaction": "Os_Si(-5) + e⁻ → Os_Si(-6)", "centre": "repulsive", "energy_released_eV": {"HSE06": 0.36, "DD-r²SCAN": 0.91, "HISS": 0.55, "r²SCAN": 0.2}, "barrier_on_the_curves_eV": {"HSE06": 0.03, "DD-r²SCAN": 0.02, "HISS": 0.01, "r²SCAN": 0.08}, "Marcus's_barrier_eV": {"HSE06": 0.03, "DD-r²SCAN": 0.02, "HISS": 0.01, "r²SCAN": 0.07}, "emitted_light_eV": {"DD-r²SCAN": 0.25}, "absorbed_light_that_frees_the_carrier_eV": {"HSE06": 1.01, "DD-r²SCAN": 1.58, "HISS": 1.23, "r²SCAN": 0.82}, "doubts_on_the_cross_section": "The coupling along the line is very weak, as it is where symmetry forbids it, so other vibrations, or a band just past the edge, may carry the capture. A point charge overstates the repulsion of so heavy or weakly screened a carrier.", "direct_multiphonon_cross_section_at_300_K_cm²": {"HSE06": "under 1e-24", "DD-r²SCAN": "under 1e-24", "HISS": "under 1e-24", "r²SCAN": "under 1e-24"}, "in_HSE06": {"coupling_eV_per_u½Å": 0.0004, "coupling_taken_at": "Os_Si(-6)", "Sommerfeld_factor_at_300_K": 3.7e-11}}, "hole_capture": {"reaction": "Os_Si(-6) + h⁺ → Os_Si(-5)", "centre": "attractive", "energy_released_eV": {"HSE06": 5.41, "DD-r²SCAN": 6.04, "HISS": 6.07, "r²SCAN": 4.79}, "barrier_rests_on_an_extended_curve_in": "r²SCAN", "barrier_on_the_curves_eV": {"HSE06": "over 2.5", "DD-r²SCAN": "over 2.5", "HISS": "over 2.5", "r²SCAN": "over 2.5"}, "Marcus's_barrier_eV": {"HSE06": "over 2.5", "DD-r²SCAN": "over 2.5", "HISS": "over 2.5", "r²SCAN": "over 2.5"}, "emitted_light_eV": {"HSE06": 4.76, "DD-r²SCAN": 5.37, "HISS": 5.4, "r²SCAN": 4.17}, "its_width_at_0_K_eV": {"HSE06": 0.51, "DD-r²SCAN": 0.53, "HISS": 0.54, "r²SCAN": 0.5}, "absorbed_light_that_frees_the_carrier_eV": {"DD-r²SCAN": 6.7}, "doubts_on_the_cross_section": "In HSE06 the capture releases over three times its relaxation energy, where one vibration gives far too little, and other routes usually take over. An attractive centre often captures much faster through its hydrogen-like states.", "direct_multiphonon_cross_section_at_300_K_cm²": {"HSE06": "under 1e-24", "DD-r²SCAN": "under 1e-24", "HISS": "under 1e-24", "r²SCAN": "under 1e-24"}, "in_HSE06": {"coupling_eV_per_u½Å": 0.0042, "coupling_taken_at": "Os_Si(-5)", "Sommerfeld_factor_at_300_K": 120.0}}, "agreement_between_methods": {"the_level_lies": {"in the gap's upper half": "HSE06, DD-r²SCAN, HISS and r²SCAN"}, "the_lower_barrier_on_the_curves_is": {"the electron's": "HSE06, DD-r²SCAN, HISS and r²SCAN"}, "the_electron's_capture_is": {"not inverted": "HSE06, HISS and r²SCAN", "inverted": "DD-r²SCAN"}, "the_hole's_capture_is": {"inverted": "HSE06, DD-r²SCAN, HISS and r²SCAN"}, "range_of_λ_among_the_hybrids_as_percent_of_its_mean": 4}, "atoms_in_HSE06": {"orbital_that_takes_the_carrier": "By Löwdin's projections at x = 0.5 and one k-point, which can make like atoms differ, it has 71% on Os1 (mostly d) and 10% on N1 (mostly p), and 1% on the half of the atoms that is furthest from the defect.", "bonds_and_near_distances_that_change_most_Å_from_-5_to_-6": ["N1–Os1 2.025 → 2.104", "Si4–Os1 2.305 → 2.249", "Si3–Os1 2.304 → 2.248", "Si2–N1 1.730 → 1.680", "Si1–N1 1.712 → 1.671", "Si5–N10 1.777 → 1.807"], "columns": "atom | place at x = 0, in Å from the defect's middle | move to x = 1, in Å | moments at x = 0 and 1, in μB | Bader charges likewise", "nearest_atoms": ["Si1 | -0.46 0.84 0.00 | 0.00 0.04 0.00 | 0.02 0.00 | 3.17 3.17", "N1 | -0.33 -0.86 0.00 | 0.01 0.09 0.00 | 0.12 0.00 | -2.04 -2.16", "Os1 | 1.33 -2.04 0.00 | 0.01 -0.05 0.00 | 0.71 0.00 | 0.13 -0.45", "N2 | 1.18 1.36 0.00 | 0.01 0.05 0.00 | 0.00 0.00 | -2.40 -2.40", "Si2 | -1.80 -1.77 0.00 | 0.10 0.05 0.00 | 0.01 0.00 | 3.16 3.16", "N3 | -1.32 1.38 1.46 | -0.02 0.05 0.00 | 0.01 0.00 | -2.40 -2.40", "N4 | -1.32 1.38 -1.46 | -0.02 0.05 0.00 | 0.01 0.00 | -2.40 -2.40", "N5 | -0.35 3.87 0.00 | 0.00 0.01 0.00 | 0.00 0.00 | -2.32 -2.32", "N6 | 3.36 -2.84 -0.01 | 0.05 -0.01 0.00 | 0.04 0.00 | -2.20 -2.24", "N7 | 2.16 -0.74 1.61 | 0.02 0.01 -0.02 | 0.01 0.00 | -2.23 -2.25", "N8 | 2.17 -0.75 -1.61 | 0.02 0.01 0.02 | 0.01 0.00 | -2.23 -2.25", "Si3 | 0.07 -3.25 -1.50 | 0.03 0.01 0.02 | 0.01 0.00 | 2.43 2.48", "Si4 | 0.06 -3.25 1.50 | 0.03 0.01 -0.02 | 0.01 0.00 | 2.42 2.47", "Si5 | 2.08 -1.76 2.91 | -0.01 -0.02 -0.05 | 0.01 0.00 | 3.19 3.18", "N9 | -4.13 -2.81 0.01 | -0.06 -0.02 0.00 | 0.00 0.00 | -2.30 -2.31", "N10 | 2.07 -0.82 4.42 | 0.00 -0.01 -0.02 | 0.00 0.00 | -2.40 -2.40"]}, "curves_in_HSE06": {"columns": "x | Q in u½Å | the cell's energy in eV above its own minimum, of Os_Si(-5) | of Os_Si(-6). Brackets mark a point that the curve leaves out, as one charge's electrons are changing their state there or before it, and a dash one that wasn't obtained.", "points": ["-2.52 | -3.31 | 2.597 | 4.995", "-1.84 | -2.41 | 1.396 | 3.332", "-1.19 | -1.56 | 0.595 | 2.037", "-0.57 | -0.75 | 0.137 | 1.066", "0.00 | 0.00 | 0.000 | 0.441", "0.25 | 0.33 | 0.027 | 0.250", "0.50 | 0.66 | 0.108 | 0.112", "0.75 | 0.98 | 0.245 | 0.028", "1.00 | 1.31 | 0.438 | 0.000", "1.56 | 2.04 | 1.075 | 0.144", "2.14 | 2.80 | 2.041 | 0.606", "2.72 | 3.57 | 3.336 | 1.405", "3.32 | 4.36 | 5.027 | 2.604"]}, "host_crystal": {"primitive_cell_Å": ["0.0000 0.0000 -2.9061", "3.8027 -6.5865 0.0000", "-7.6055 0.0000 0.0000"], "supercell_matrix": [[0, 2, 1], [0, 1, -1], [-4, -1, 0]], "nearest_image_Å": 13.2, "means_over_directions_in_r²SCAN": {"optical_permittivity": 4.02, "static_permittivity": 7.75, "mean_longitudinal_optical_phonon_meV": 130}, "masses_of_one_band_and_valley_in_HSE06": {"electron": {"density_of_states": 0.71, "harmonic_mean": 0.47}, "hole": {"density_of_states": 1.0, "harmonic_mean": 0.96}}}, "notes_on_the_results": {"notes_with_values_in_HSE06_unless_they_name_another_method": ["In HSE06, DD-r²SCAN, HISS and r²SCAN the charge correction of Os_Si(-5) is large or fits poorly, so the level is less sure.", "In HSE06, DD-r²SCAN, HISS and r²SCAN the charge correction of Os_Si(-6) is large or fits poorly, so the level is less sure."]}, "run_times": ["HSE06 relaxation and search for lower electronic states in our DFT code, 3 runs (168 atoms): 26 to 33 s each on one H200.", "HSE06 in our DFT code: both charges' relaxations, the points of both curves, and the searches for lower electronic states (168 atoms): 175 s on one H200.", "HSE06 relaxation of the perfect supercell, and band edges in the primitive cell, in our DFT code (168 atoms): 27 s on one H200.", "HSE06 electron–phonon couplings with the band edges in our DFT code (168 atoms): 85 s on one H200.", "DD-r²SCAN in our DFT code: both charges' relaxations, the points of both curves, and the searches for lower electronic states (168 atoms): 218 s on one H200.", "DD-r²SCAN relaxation of the perfect supercell, and band edges in the primitive cell, in our DFT code (168 atoms): 16 s on one H200.", "HISS in our DFT code: both charges' relaxations, the points of both curves, and the searches for lower electronic states (168 atoms): 273 s on one H200.", "HISS relaxation of the perfect supercell, and band edges in the primitive cell, in our DFT code (168 atoms): 37 s on one H200.", "r²SCAN in our DFT code: both charges' relaxations, the points of both curves, and the searches for lower electronic states (168 atoms): 721 s on 32 vCPUs (AMD EPYC).", "r²SCAN relaxation of the perfect supercell, and band edges in the primitive cell, in our DFT code (168 atoms): 9 s on 32 vCPUs (AMD EPYC)."]}